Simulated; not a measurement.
{"step": "SiH2Cl2* → SiH2Cl* + Cl*", "covered_by": "(EtCp)*, 3 in the cell, or 1.9 a nm²", "abbreviations": {"EtCp": "ethylcyclopentadienyl, C7H9"}, "face": "NiSi(111)", "about": "Part of a network of reactions for the thermal atomic layer deposition of NiSi on itself. The slab was cut from the crystal at rev-vdW-DF2's lattice (a = 5.156, b = 3.364, c = 5.600 Å), and is 8.2 Å thick, with its lowest 57% of atoms held and Ni and Si outermost. In rev-vdW-DF2 it had the lowest surface energy, by only 1 to 3%, of 39 endings of 9 low-index faces that aren't polar, each in its smallest cell, at chemical potentials midway between those of the film's equilibria with its two neighbouring solids. In rev-vdW-DF2's tests of this slab with Cl, CO and an adatom, a finer k-mesh than the energies' moved an energy of adsorption by up to 0.01 eV (0.8%), a wider cell (where the site was the same) by 0.009 eV (0.7%), and more held layers by 0.03 eV (2.3%), where the percentages are of those energies' mean size.", "method": "Plane-wave PAW DFT in our DFT code. rev-vdW-DF2 made the structures and vibrations, from starts that learned potentials proposed, and r²SCAN+rVV10, optB88-vdW and RPBE are single points on those structures. optB88-vdW is close kin to rev-vdW-DF2, so their agreement shows little. RPBE has no dispersion, so it binds large fragments too weakly, to the slab and to each other. A star marks what is adsorbed. Energies are electronic, with no zero-point energy unless they say so. PET-MAD ran with D3 dispersion. The slab is Ni56Si64, with its lowest 68 atoms held, in a cell of 1.54 nm² by 27.5 Å, with a dipole correction. Its k-mesh is 2×2 shifted for structures and 3×3 shifted for energies, which are extrapolated from a Gaussian smearing of 0.2 eV. Each energy had a search for lower electronic states. rev-vdW-DF2's also tested for a magnet, and the other methods have spin only where it found one. In a bond or a structure the slab's atoms are marked (s) and the layer's (l), and z is from the slab's highest atom under the layer alone. Atoms count as bonded within 1.22 times the sum of their covalent radii plus 0.1 Å, and hollows of different stacking aren't told apart. Wavenumbers are with the slab held still, so by the reduced mass the stretch of a bond to one of its atoms is too low, by up to about half where that atom is much the lighter. The layer is held still too, so the stretch of a heavy atom's bond to one of its light atoms can be several times too low. The layer's copies are spectators, and whatever the equation names is added to them. Every structure has that same count, which stay whole on the slab but are arranged anew, and its energy is taken against the layer alone, as its own search arranged it, which needn't be the lowest way. What is added can squeeze the spectators into the rest of a small cell, which can cost more than on a wide face at this coverage. Only a metal atom that is added, bare or in a complex, may bond to spectators, and not if one of its ligands is their like. Any other bond to one counts as another species, and so as another step. Whether such a layer would form, or last at a process's temperature, isn't tested here. Each reactant and product is at its lowest found, in a cell of its own with the whole layer. But SiH2Cl2* was sought by landing the free molecule, so a lower form may lie behind a barrier. A path may pass through such a form, and the values still count from the given one.", "the_layer_alone_in_rev-vdW-DF2": {"copies_by_their_bonds": {"C to 1 Si (×3)": 3}}, "search": "The learned potential PET-MAD began 18 scans and 40 guesses with the bonds half made, tried tops in 80 further arrangements of the spectators, and refined the lowest. DFT tried 2 of its lowest paths, and a lower one may exist. Moves between sites, of the spectators too, are taken to be faster than the step.", "known_errors": ["Against 15 barriers of small molecules on Ru, Rh, Ir and NiAl, derived from measurements (three are those of functionals that match molecular beams, one of them RPBE), the mean absolute error was 0.41 eV (46% of the mean size) in rev-vdW-DF2, 0.50 (55%) in r²SCAN+rVV10, 0.35 (39%) in optB88-vdW and 0.16 (18%) in RPBE. On average rev-vdW-DF2 put the 7 from the gas 0.56 eV (77%) too low, the 5 splittings on the surface 0.29 eV (31%) too low and the 3 recombinations 0.28 eV (22%) too high. In rev-vdW-DF2, 29 differences between them of over 0.2 eV (0.87 on average) were 58% off, and 86% had the right sign. So rev-vdW-DF2 missed our pass mark (0.2 eV and 25%, with differences under 50% off and 85% right in sign). RPBE met it. Trends between faces are barely tested. No measured case had a halogen, a precursor or a large ligand, or was on Mo or a silicide.", "That check is of clean faces. Among spectators only two values were checked, water's binding among O on Ru and CO's barrier to burning among O on Rh (with 0.44 of a layer, against the measured 0.5), and the mean absolute error was 0.18 eV (20% of the mean size) in rev-vdW-DF2, 0.33 (37%) in r²SCAN+rVV10, 0.18 (21%) in optB88-vdW and 0.27 (30%) in RPBE. These are too few for a pass.", "A lower arrangement may exist. A fragment that is no step's reactant has seldom had such a start.", "Of 161 random states and tops on covered faces, a search twice as long from another seed found one lower by over 0.1 eV for 29 (18%), by 1.12 eV at most, and only a higher one for 25. It found one for 1 of the 2 that had none.", "In 14 random cases with no spin in the narrower cells, VASP's r²SCAN+rVV10 gave the saddles' heights over their two ends within 0.008 eV of this program's on average (1.0% of their mean size), and 0.04 eV at worst."], "outcome": "On the lowest proposed path DFT couldn't converge this step's saddle, so the barrier is only an estimate, which may be too high or too low. The top is no stationary point: DFT relaxed it with its reacting coordinates held where PET-MAD's path was highest, and with springs on any other bond within the adsorbate that was about to part. ", "top_above_the_reactants_eV": {"clean": {"rev-vdW-DF2": 0.32, "r²SCAN+rVV10": 0.27, "optB88-vdW": 0.41, "RPBE": 0.51}}, "top_above_the_free_molecule_eV": {"clean": {"rev-vdW-DF2": -0.08, "r²SCAN+rVV10": -0.15, "optB88-vdW": -0.08, "RPBE": 0.72}}, "top_above_the_products_eV": {"clean": {"rev-vdW-DF2": 1.65, "r²SCAN+rVV10": 1.78, "optB88-vdW": 1.71, "RPBE": 1.72}}, "reaction_energy_eV": {"covered": {"rev-vdW-DF2": -1.41, "r²SCAN+rVV10": -1.57, "optB88-vdW": -1.39, "RPBE": -1.44, "range": "0.18 eV, 12% of their mean size (0.18 eV without RPBE)", "signs": "agree"}, "clean": {"rev-vdW-DF2": -1.33, "r²SCAN+rVV10": -1.51, "optB88-vdW": -1.31, "RPBE": -1.21}}, "in_rev-vdW-DF2": {"apart": {"SiH2Cl2*": "it lies clear of the slab", "Cl*": "Cl to 1 Si", "SiH2Cl*": "Si to 1 Si"}, "at_the_top": {"bonds_to_the_slab_Å": {"Si2–Si(s)": [2.36], "Si2–Ni(s)": [2.42], "H4–Ni(s)": [1.57], "Cl5–Si(s)": [2.69]}, "own_bonds_Å": {"Cl1–Si2": 2.1, "Si2–H3": 1.53, "Si2–H4": 1.74, "Si2–Cl5": 2.36}, "bader_charge_e": -0.4, "bader_charges_e": {"Cl1": -0.75, "Si2": 2.01, "H3": -0.6, "H4": -0.4, "Cl5": -0.67}, "work_function_eV": {"the_layer_alone": 3.83, "with_it": 4.16}, "wavenumbers_cm-1": "57i 38 84 90 121 173 225 278 477 589 603 813 965 1601 1842", "to_the_nearest_spectators_Å": ["H4–H(l) 2.45", "Cl5–H(l) 2.65", "Cl5–H(l) 3.28"]}}, "notes": ["Some of the clean face's values are from a cell of another width.", "On the clean face, the saddle's mode hardly changes the reacting Si–Cl distance, so it's mainly another motion, such as a turn, a slide or an approach to the slab.", "The two faces' tops are bound in unlike ways, so their difference includes a change of path.", "Where a top lies below the reactants or the products, the barrier is only the rise to the higher of those.", "In RPBE the reactant lies above the free molecule at this structure, so barriers and rates from that state mean little there."], "doubts": ["The barrier to getting through the layer from the gas has no estimate here, and may be what limits this step.", "Some of these results are doubtful; see the notes after them."], "notes_on_the_results": {"doubts": ["In rev-vdW-DF2 2 of 5 starts of SiH2Cl2* didn't stay as they were. The lowest of those became SiHCl2* + H*, 0.42 eV below the given state, which may be short-lived."]}, "run_times": ["a search for a fragment's layers with the learned potential PET-MAD (200 atoms): 2,948 s on 16 vCPUs (AMD EPYC).", "anneals by molecular dynamics, and relaxations with a learned potential, and not DFT (168 atoms): 89 s on one shared H100.", "relaxations with a learned potential, and not DFT (168 atoms): 2 s on one shared H100.", "rev-vdW-DF2 relaxation of a slab in our DFT code, 4 runs (168 atoms): 301 to 651 s each on 16 vCPUs (AMD EPYC).", "rev-vdW-DF2 single point on a slab in our DFT code, with a search for lower electronic states, 3 runs (168 to 173 atoms): 46 to 877 s each on 16 vCPUs (AMD EPYC).", "a search for a fragment's poses with the learned potential PET-MAD (125 atoms): 690 s on 16 vCPUs (AMD EPYC).", "a search for a step's saddles with the learned potential PET-MAD, 2 runs (125 to 173 atoms): 3,762 to 6,373 s each on 16 vCPUs (Intel Xeon).", "a search for a fragment's poses among spectators with the learned potential PET-MAD (173 atoms): 1,598 s on 16 vCPUs (Intel Xeon).", "rev-vdW-DF2 search for a saddle and its ends in our DFT code, with the learned potential PET-MAD choosing the steps (173 atoms): 3,012 s on 16 vCPUs (AMD EPYC).", "r²SCAN+rVV10 single point on a slab in our DFT code, with a search for lower electronic states, 2 runs (168 to 173 atoms): 357 to 475 s each on 16 vCPUs (AMD EPYC).", "optB88-vdW single point on a slab in our DFT code, with a search for lower electronic states, 2 runs (168 to 173 atoms): 124 to 131 s each on 16 vCPUs (AMD EPYC).", "RPBE single point on a slab in our DFT code, with a search for lower electronic states, 2 runs (168 to 173 atoms): 114 to 120 s each on 16 vCPUs (AMD EPYC, Intel Xeon).", "rev-vdW-DF2 force constants of an adsorbate by finite differences in our DFT code (173 atoms): 709 s on 16 vCPUs (AMD EPYC)."]}